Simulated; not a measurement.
{"formula": "CsYZnSe3", "space_group": "Cmcm", "property": "relaxed structure and ground state", "method": {"name": "MS2", "program": "VASP 6.6.1", "in_general": "The crystal is relaxed with density functional theory in VASP, a plane-wave PAW code, using MS2, a meta-GGA functional, with spin. DFT starts from a learned potential's guess (PET-MAD or PET-OMat) where that lies near the starting structure, and from the starting structure too where the guess goes far. A few collinear magnetic orders are tried wherever a moment survives, and the relaxation keeps the starting symmetry unless such an order lowers it. All this is at 0 K, for perfectly ordered crystals, without zero-point energy, spin–orbit coupling, a Hubbard U or long-range dispersion forces. VASP gives the energies, forces and stresses, and our own optimiser moves the atoms and the cell, with the stress corrected for the finite cutoff. In our tests, runs on one structure settled in states up to 0.17 eV per atom apart, and volumes were up to 8% too small."}, "values": {"volume_Å3_per_atom": 30.26, "density_g_per_cm3": 4.79, "formation_energy_eV_per_atom": -1.512, "band_gap_eV": 2.53, "least_direct_gap_eV": 2.53, "magnetic_order": "none"}, "structure": {"cell": {"a": 4.14, "b": 16.064, "c": 10.919}, "sites": [["Cs", "4c", 0, 0.2563, 0.25], ["Y", "4a", 0, 0, 0], ["Zn", "4c", 0, 0.537, 0.25], ["Se", "4c", 0, 0.9443, 0.25], ["Se", "8f", 0, 0.3839, 0.5609]], "relaxed_in": "MS2", "starting_structure": "a measured one from the Crystallography Open Database", "before_relaxation": {"space_group": "Cmcm", "cell": {"a": 4.141, "b": 15.814, "c": 10.928}, "sites": [["Cs", "4c", 0, 0.259, 0.25], ["Y", "4a", 0, 0, 0], ["Zn", "4c", 0, 0.5406, 0.25], ["Se", "4c", 0, 0.9456, 0.25], ["Se", "8f", 0, 0.3813, 0.5578]]}}, "measured": ["Measured at 153 K: a = 4.141 Å, b = 15.814 Å and c = 10.928 Å (Mitchell et al., Inorganic Chemistry, 2002; COD 4317677). The relaxed volume is 1.5% larger. In the measured cell, the relaxed fractional coordinates put every atom within 0.06 Å of its measured place."], "notes_on_the_results": {"notes": ["Relaxed CsYZnSe₃: space group Cmcm, 12 atoms in the primitive cell, 30.26 Å³ per atom, 4.79 g/cm³", "Neighbours: Cs has 8 Se (2 at 3.66, 4 at 3.69 and 2 at 3.96 Å). Y has 6 Se (4 at 2.86 and 2 at 2.87 Å) [YSe₆ octahedron]. Zn has 4 Se (2 at 2.43 and 2 at 2.55 Å) [ZnSe₄ tetrahedron, angles 108 to 117°]. Se1 has 2 Zn at 2.55 Å (109° apart), 2 Y at 2.87 Å and 2 Cs at 3.66 Å. Se2 has 1 Zn at 2.43 Å, 2 Y at 2.86 Å and 3 Cs (2 at 3.69 and 1 at 3.96 Å). The shortest Y–Zn distance is 3.48 Å.", "Formation energy: −1.512 eV per atom, from bcc Cs (space group Im-3m), hcp Y (space group P6_3/mmc, ferromagnetic in MS2, unlike the real metal), hcp Zn (space group P6_3/mmc) and trigonal Se (space group P3_121).", "Magnetism: no moments survive from a start with parallel spins.", "Band gap (MS2): 2.53 eV, direct, at Γ."]}, "run_times": {"this_calculation": ["VASP, MS2 single point (12 atoms, 20 k-points, spin-polarised, light settings): 6.6 min on 4 vCPUs (Intel Xeon).", "VASP, MS2 single point (12 atoms, 81 k-points): 3.4 min on 16 vCPUs (AMD EPYC).", "The learned potential PET-OMat, finite-difference Hessian to precondition DFT's relaxation (12 atoms): 13 s on 4 vCPUs (AMD EPYC).", "VASP, MS2 relaxation (12 atoms, 20 k-points, 3 steps): 6.3 min on 16 vCPUs (AMD EPYC).", "VASP, MS2 single point with band energies (12 atoms, 48 k-points, bands at 57 k-points): 7.0 min on 16 vCPUs (AMD EPYC).", "Together these used 4.9 vCPU-hours."]}}